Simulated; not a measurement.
{"formula": "GaAl2N3", "space_group": "Cc", "property": "point defect", "of": {"defect": "interstitial N"}, "method": {"name": "r²SCAN supercell at one k-point, searched from several starting structures in PBEsol, relaxed in VASP, given its energies by single points in our DFT code, corrected for its size, and set against HSE06's band edges", "program": "VASP 6.6.1 for the supercells' structures, with our DFT code for their energies, our DFT code for the band edges and the permittivity, and pydefect 0.10.1 for the correction", "known_error": "This sort of defect wasn't checked systematically, but donors' levels deeper than 0.1 eV were 0.4 eV from measured ones on average, and anion vacancies' 0.6 eV; formation energies were 0.5 eV off for Schottky and Frenkel pairs, nearly all in halides, and a like calculation of neutral oxygen vacancies was 0.8 eV off. All those tests but the oxygen vacancies' had VASP's energies for the supercells, and not our DFT code's. The cells weren't relaxed again in our DFT code, which would usually change the energies only slightly. A capture's relaxation and emission peak are more sensitive to that."}, "notes": ["Charges from +3 to −3 were calculated, in a supercell of 96 atoms whose images lie 10.8 Å apart. There, at one mean-value k-point, away from Γ, VASP relaxed 25 defect structures with PBEsol, and then, with r²SCAN, the best at each charge that the defect held. A relaxation stops, often at its first step in the second functional, once it is predicted to gain under 4 meV more in the first or 8 meV in the second, and that gain is counted. One that runs out of steps may have up to 50 meV left. The size correction (after Kumagai and Oba) uses a static permittivity of 8.5 to 8.6 by axis.", "N₂ is taken as no richer than at 1000 K and 1 bar, and all else is at 0 K.", "The remaining notes are on the crystal's structure and ground state.", "The gap in r²SCAN is typically 20 to 30% too narrow, by our tests."], "caution": "Some of these results are doubtful; see the notes after them.", "structure": {"cell": {"a": 5.403, "b": 9.359, "c": 5.404, "beta": 109.48}, "sites": [["Ga", "4a", 0, 0.0844, 0], ["Al", "4a", 0, 0.2512, 0.4998], ["Al", "4a", 0.4993, 0.0831, 0.4998], ["N", "4a", 0.3692, 0.4123, 0.118], ["N", "4a", 0.3716, 0.245, 0.6281], ["N", "4a", 0.3837, 0.083, 0.1286]], "relaxed_in": "r²SCAN", "starting_structure": "a calculated one from the Alexandria database"}, "values": {"host_band_gap_eV": 4.57, "stable_charges": [3, 2, 1, 0, -1], "further_charges_may_be_stable": true, "transition_levels": [{"charges": "+3/+2", "above_valence_band_eV": 0.22, "below_conduction_band_eV": 4.34}, {"charges": "+2/+1", "above_valence_band_eV": 0.6, "below_conduction_band_eV": 3.96}, {"charges": "+1/0", "above_valence_band_eV": 2.3, "below_conduction_band_eV": 2.26}, {"charges": "0/-1", "above_valence_band_eV": 2.96, "below_conduction_band_eV": 1.6}], "formation_energy_with_fermi_level_at_valence_band_top_eV": {"+3": 2.65, "+2": 2.87, "+1": 3.48, "0": 5.78, "-1": 8.74}, "formation_energy_with_fermi_level_in_mid_gap_eV": 5.76, "growth_for_these_energies": {"favours_the_defect": "most", "chemical_potentials_from_elements_at_0_K_eV": {"N": -1.03}, "in_equilibrium_with": ["the phases into which the crystal would decompose, in its place", "N₂ gas at 1000 K and 1 bar"]}, "opposite_growth": {"chemical_potentials_from_elements_at_0_K_eV": {"N": -1.31}, "in_equilibrium_with": ["the phases into which the crystal would decompose, in its place", "elemental Ga", "solid GaN from the Materials Project"], "adds_to_formation_energy_eV": 0.28}, "unpaired_electrons": {"+3": 0, "+2": 1, "+1": 2, "0": 1, "-1": 0}, "capture_of_a_carrier": {"charge_before": 0, "captures": "hole", "zero_phonon_line_eV": 2.3, "relaxation_energy_eV": null, "mean_phonon_energy_meV": null, "huang_rhys_factor": null, "classical_barrier_to_nonradiative_capture_eV": null, "emission_peak_if_radiative_eV": null, "emission_width_at_300_K_eV": null}}, "ground_state": {"method": "r²SCAN", "program": "our DFT code", "energy_above_hull_meV_per_atom": 18, "magnetic_order": "none"}, "notes_on_the_results": {"notes": ["Aligned by the mean electrostatic potential, HSE06's valence-band top lies 0.64 eV below r²SCAN's, and its conduction-band bottom 0.06 eV above r²SCAN's, whose gap is 3.87 eV with the supercell's settings. Unless it is said below, a deep level stays put while those edges move, so its depth changes by that edge's shift.", "The formation energies and levels are from single points in our DFT code with r²SCAN, at the same k-point, on the structures that VASP relaxed: the perfect cell's and the defect's at charges of +3, +2, +1, 0, −1, −2 and −3. The elements' energies are our DFT code's too, as the chemical potentials are. The structures, the spins, the orbitals that decide which states count and the relaxation that follows a capture are VASP's. So are r²SCAN's own gap and band edges above.", "At a charge of −1, it has 1 N at 1.50 Å and 1 Ga at 1.80 Å, and one N atom has moved 0.7 Å away from it. At a charge of 0, with one unpaired electron and 62% of the atoms' spin on one N, it has 1 N at 1.39 Å. At a charge of +1, with two unpaired electrons and 79% of the atoms' spin on two N, it has 1 N at 1.30 Å. At a charge of +2, with one unpaired electron and 79% of the atoms' spin on two N, it has 1 N at 1.22 Å. At a charge of +3, it has 1 N at 1.15 Å.", "These energies put the crystal 18 meV per atom above its competing phases of other formulas, which is within the functional's error, so it is taken as level with them, which narrows the chemical potentials' range or fixes them. From its element at 0 K, whatever else that would form, it costs 1.03 eV less.", "At a charge of 0 the defect can capture a hole from the valence-band top, which frees 2.30 eV. The energy that the atoms then give to phonons is uncertain, since before they move the captured carrier may lie partly in a band, so it isn't given, and nor is what follows from it. Any error in HSE06's gap passes into these energies.", "That near the valence-band top, and at so high a charge, (+3/+2) may not lie in the gap at all, given the error of the correction for the cell's size. The search stops at a charge of +3, though the defect has more electrons to lose. So a level may be missing, and the formation energy too high where the Fermi level is low.", "With the Fermi level at the valence-band top, the formation energy is 14.49 eV at a charge of −2 and 18.93 eV at −3. By these runs those charges are never stable, and in a larger cell the defect may not keep them.", "The size correction reaches 2.2 eV, so the energy at a charge of +3 is less sure. The level (+3/+2) lies inside r²SCAN's own valence band, and would leave the gap if it moved with that edge to HSE06's. The level (+2/+1) lies inside r²SCAN's own valence band, and would leave the gap if it moved with that edge to HSE06's. Each charge's spin was chosen at a k-point that splits degenerate levels, and in PBEsol unless another came close there, so a higher one may be the true one. Only its likeliest places were calculated, so a lower one may have been missed. Only the nearest neighbours are listed, so longer bonds may be left out. HSE06 often makes so wide a gap too narrow, by a few tenths of an eV or, in the widest, by over 2 eV, so levels may lie further from one edge or both than is given, and one just inside the true gap may be missed. The edges' error also passes into the formation energies of charged states, and of those with a shallow or localised carrier.", "The remaining notes are on the crystal's structure and ground state.", "Another structure of this formula, one from the Materials Project in space group Cm, lies 12 meV per atom below the crystal."]}, "run_times": {"this_property": ["Our DFT code, r²SCAN single point (12 atoms, 80 k-points): 8 s on 4 vCPUs (AMD EPYC).", "Our DFT code, HSE06 single point with band energies (12 atoms, 36 k-points, bands at 1 k-point): 21 s on 16 vCPUs (AMD EPYC).", "Our DFT code, r²SCAN single point with band energies (12 atoms, 135 k-points, bands at 4 k-points): 12 s on 4 vCPUs (AMD EPYC).", "Our DFT code, r²SCAN DFPT Γ-point phonons, permittivity and Born charges with their ground state (12 atoms, 80 k-points, further k-points of its own for the field's response): 26 s on 16 vCPUs (AMD EPYC).", "pydefect, finite-size charge corrections, 32 runs: 2 to 4 s each on 4 vCPUs, summing to 85 s.", "Our DFT code, r²SCAN single point, 8 runs (1 k-point): from 20 s (97 atoms, charged cell) to 1.7 min (97 atoms, spin-polarised, charged cell) on 4 vCPUs (Intel Xeon), summing to 7.5 min.", "Its runs, timed or not, include those on the perfect crystal, and any on an element, but not those behind its hull of competing phases."]}}